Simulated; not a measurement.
{"formula": "BaClF", "space_group": "P4/nmm", "property": "relaxed structure and ground state", "method": {"name": "SCAN", "program": "VASP 6.6.1", "in_general": "The crystal is relaxed with density functional theory in VASP, a plane-wave PAW code, using SCAN, a meta-GGA functional, with spin. DFT starts from a learned potential's guess (PET-MAD or PET-OMat) where that lies near the starting structure, and from the starting structure too where the guess goes far. A few collinear magnetic orders are tried wherever a moment survives, and the relaxation keeps the starting symmetry unless such an order lowers it. All this is at 0 K, for perfectly ordered crystals, without zero-point energy, spin–orbit coupling, a Hubbard U or long-range dispersion forces. VASP gives the energies, forces and stresses, and our own optimiser moves the atoms and the cell, with the stress corrected for the finite cutoff."}, "values": {"volume_Å3_per_atom": 23.22, "density_g_per_cm3": 4.57, "formation_energy_eV_per_atom": -3.661, "band_gap_eV": 5.94, "least_direct_gap_eV": 5.94, "magnetic_order": "none"}, "structure": {"origin_choice": 2, "cell": {"a": 4.392, "c": 7.222}, "sites": [["Ba", "2c", 0.25, 0.25, 0.204], ["Cl", "2c", 0.25, 0.25, 0.649], ["F", "2a", 0.75, 0.25, 0]], "relaxed_in": "SCAN", "starting_structure": "a measured one from the Crystallography Open Database", "before_relaxation": {"space_group": "P4/nmm", "origin_choice": 2, "cell": {"a": 4.394, "c": 7.225}, "sites": [["Ba", "2c", 0.25, 0.25, 0.2049], ["Cl", "2c", 0.25, 0.25, 0.6472], ["F", "2a", 0.75, 0.25, 0]]}}, "measured": ["Measured at an unlisted temperature: a = 4.394 Å and c = 7.225 Å (Sauvage, Acta Crystallographica B, 1974; COD 9013891). The relaxed volume is 0.1% smaller. In the measured cell, the relaxed fractional coordinates put every atom within 0.02 Å of its measured place."], "notes_on_the_results": {"notes": ["Relaxed BaClF: space group P4/nmm, 6 atoms in the primitive cell, 23.22 Å³ per atom, 4.57 g/cm³", "Neighbours: Ba has 4 F at 2.64 Å and 5 Cl (1 at 3.21 and 4 at 3.28 Å) [1 more Cl at 4.01 Å]. Cl has 5 Ba (1 at 3.21 and 4 at 3.28 Å). F has 4 Ba at 2.64 Å.", "Formation energy: −3.661 eV per atom, from bcc Ba (space group Im-3m), Cl₂ molecules and F₂ molecules.", "Magnetism: no moments survive from a start with parallel spins.", "Band gap (SCAN): 5.94 eV, direct, at Γ."]}, "run_times": {"this_calculation": ["VASP, SCAN single point, 2 runs (6 atoms): 47 s (36 k-points, spin-polarised, light settings) and 55 s (150 k-points) on 4 vCPUs (Intel Xeon).", "The learned potential PET-OMat, finite-difference Hessian to precondition DFT's relaxation (6 atoms): 16 s on 4 vCPUs (AMD EPYC).", "VASP, SCAN relaxation (6 atoms, 36 k-points, 5 steps): 2.4 min on 4 vCPUs (Intel Xeon).", "VASP, SCAN single point with band energies (6 atoms, 64 k-points, bands at 66 k-points): 2.9 min on 4 vCPUs (Intel Xeon).", "Together these used 29 vCPU-minutes."]}}